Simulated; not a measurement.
{"material": "amorphous Si₉₀Ge₁₀ oxide", "nominal_atomic_percent": {"Ge": 3.33, "O": 66.67, "Si": 30.0}, "how_its_cells_were_made": "The learned potential PET-MAD-S 1.6 cooled 6 melts of about 100 atoms (starting temperature 4200 to 4500 K) at 93 to 99 K/ps, with its pressure corrected to DFT's, to 45% of their starting temperature, and then to 300 K in a few ps. VASP, in r²SCAN+rVV10 without spin, then relaxed each glass's atoms and volume at 0 K. Springs kept the hot anions from pairing. So fast a quench leaves more disorder than a real glass has, and the composition may really crystallise or unmix.", "cell": "Number 4 of 6. One cell's values scatter about the glass's.", "atoms_in_the_cell": {"Ge": 3, "O": 66, "Si": 30}, "structure": {"method": "A learned potential's quench, last relaxed in r²SCAN+rVV10 by our DFT code.", "cubic_cell_side_angstrom": 11.57, "positions_angstrom": {"Ge": [[5.02, 2.93, 5.08], [9.92, 3.34, 6.86], [2.47, 5.47, 10.18]], "O": [[0.26, 6.65, 1.54], [9.26, 4.45, 3.55], [0.22, 1.14, 9.45], [11.35, 3.15, 7.81], [6.86, 8.95, 9.65], [7.94, 9.48, 6.11], [0.75, 8.0, 3.7], [8.71, 8.93, 3.65], [5.27, 6.84, 4.22], [8.06, 10.9, 10.91], [5.61, 1.62, 4.08], [2.22, 5.02, 1.73], [3.47, 11.42, 5.75], [0.72, 5.57, 10.02], [10.87, 7.14, 8.36], [1.65, 2.17, 11.47], [8.11, 2.21, 4.31], [7.94, 6.9, 8.3], [2.11, 2.87, 9.02], [3.49, 2.5, 5.77], [0.75, 11.43, 0.11], [2.73, 6.54, 4.76], [7.67, 10.98, 8.24], [3.8, 8.82, 5.49], [3.22, 4.12, 11.0], [4.51, 6.68, 6.73], [9.68, 5.07, 9.35], [2.68, 7.62, 2.06], [10.47, 9.86, 10.91], [0.49, 6.69, 6.06], [3.32, 5.31, 8.66], [4.14, 1.05, 7.91], [6.88, 5.06, 2.79], [9.31, 5.0, 6.83], [8.54, 2.4, 7.39], [3.05, 6.66, 11.31], [8.85, 6.2, 1.52], [7.05, 0.39, 5.87], [3.12, 10.07, 7.9], [8.72, 3.62, 1.19], [10.58, 1.93, 0.11], [5.64, 11.31, 9.82], [10.47, 2.86, 5.29], [4.12, 1.73, 10.41], [1.58, 1.24, 7.1], [5.54, 10.1, 6.94], [9.42, 10.75, 1.67], [10.18, 7.01, 10.92], [0.6, 5.34, 3.76], [7.47, 11.4, 3.29], [0.74, 9.15, 1.12], [10.28, 8.52, 6.04], [6.31, 2.06, 8.82], [7.26, 4.42, 8.43], [4.73, 4.31, 4.08], [0.87, 8.94, 7.46], [6.15, 3.24, 6.38], [1.4, 9.45, 10.02], [2.9, 7.72, 8.71], [11.33, 4.07, 1.45], [7.49, 6.66, 10.83], [4.67, 5.88, 1.85], [10.22, 2.12, 2.74], [8.53, 8.61, 0.6], [5.4, 6.88, 9.18], [9.74, 10.84, 4.55]], "Si": [[7.04, 2.98, 7.72], [8.85, 10.52, 3.17], [3.98, 10.08, 6.51], [2.82, 2.67, 10.49], [6.9, 7.35, 9.48], [8.54, 5.39, 8.22], [5.4, 5.53, 3.24], [5.05, 1.14, 9.24], [7.06, 10.55, 9.67], [9.24, 9.36, 5.17], [1.09, 7.94, 2.1], [2.04, 9.08, 8.57], [9.12, 10.06, 0.23], [9.53, 2.89, 3.99], [10.83, 6.19, 9.68], [0.48, 9.91, 11.29], [3.14, 1.17, 6.64], [4.09, 7.24, 5.27], [7.05, 10.64, 6.78], [0.67, 5.2, 2.14], [4.08, 6.68, 8.28], [1.13, 6.64, 4.58], [10.2, 2.92, 1.33], [7.07, 0.98, 4.36], [8.37, 4.85, 2.24], [11.38, 7.82, 6.99], [3.2, 6.26, 1.32], [8.78, 7.08, 0.17], [0.89, 2.09, 8.3], [0.37, 1.28, 11.07]]}}, "density": {"method": "The volume that VASP's r²SCAN+rVV10 gave after the learned potential's quench.", "known_error": "It was 4% from the measured density (root mean square) in 45 oxide glasses and dense films.", "g_per_cm3": 2.27}, "thermal_conductivity": {"method": "Calculated by the harmonic theory of Allen and Feldman, in r²SCAN+rVV10 without spin, by our plane-wave PAW DFT code. That relaxed the cell's atoms again at its volume, to 0.003 eV/Å, and found its force constants by perturbation theory, at 500 eV and Γ. They were interpolated to 4×4×4 wavevectors, with the long-ranged forces of the Born charges. A mode's diffusivity sums its couplings to the others by the heat flux, and we gave that sum's delta function a Gaussian's standard deviation of 1.5 meV, which is four spacings of the lower half of the modes. The modes have Bose–Einstein statistics, and the structure is frozen at every temperature. Anharmonicity, the long free paths of sound waves, any electrons' heat and a film's interfaces are left out.", "known_error": "It usually reads low, and it failed its check on films. For about 55 bulk oxide glasses at room temperature, it gave a median 0.8 of the measured value, and 0.65 to 1.1 for eight in ten. About a quarter of those were measured as diffusivities, which we multiplied by our own heat capacities. For 19 oxide and nitride films the median was 0.8 too, but that range was 0.5 to 1.6, and it predicted the changes between one laboratory's films no better than assuming none. In–Zn and In–Ga–Zn oxides read 0.45 to 0.75, and no oxide of Hf or Zr could be checked. Other temperatures are nearly unchecked, and the cold values can be much lower still, as Si₃N₄'s was at 100 K.", "at_300_k_w_per_m_k": 0.809, "along_x_y_and_z_at_300_k_w_per_m_k": [0.829, 0.726, 0.871], "by_temperature_w_per_m_k": {"100 K": 0.417, "150 K": 0.57, "200 K": 0.675, "250 K": 0.751, "300 K": 0.809, "400 K": 0.89, "500 K": 0.942, "600 K": 0.976}}, "dielectric_response": {"method": "Perturbation theory in r²SCAN+rVV10 by our DFT code, on a shifted 2×2×2 mesh, with the ions' part from the harmonic modes at Γ. One soft mode can dominate that part in a cell.", "known_error": "These weren't themselves checked against measurements. In 356 oxide cells both constants were a median 2% above those of a method in VASP, whose static constant erred by about 25% against measured oxides. That one was 1.6 to 1.8 times too high for five of nine films with much La or Zr, and only 0.4 to 0.6 of the four highest measured constants, those of Nb₂O₅, SrTa₂O₆, LaLuO₃ and a bismuth borate.", "electronic_dielectric_constant": 2.12, "static_dielectric_constant": 3.77, "mean_born_charges_e": {"Ge": 3.14, "O": -1.58, "Si": 3.16}}, "run_times": ["r²SCAN+rVV10 relaxation, perturbation theory with a field and Allen–Feldman sums in our DFT code (99 atoms): 416 s on 16 vCPUs (AMD EPYC)."]}